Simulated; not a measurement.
{"material": "amorphous SiO₂/largely crystalline HfO₂ with an oxide layer of 50% Ba and 50% Ca", "family": "dipole layers between amorphous silica and largely crystalline hafnia", "design": {"dopant": "Ca", "codopant": "Ba", "share": 50}, "added_cations_1e14_per_cm2": {"Ba": 3.63, "Ca": 3.63}, "method": "Learned potentials made this structure. NEP89 quenched the two films, and PET-MAD relaxed them, and then, with every mass set to 25 u, melted the middle of the stack at 5000 K, held it at 3200 K for 4.5 ps, cooled it to 1400 K in 9 ps and then to 100 K, and relaxed it. r²SCAN at 500 eV (PAW, Γ point, dipole correction) then relaxed it for up to 12 steps, towards 0.12 eV/Å. Atoms tagged 0 stayed where the potentials put them, and those tagged 2 moved as one body. The undoped stacks' and crystalline oxides' values were calculated beforehand in the DFT code, with the same PAW files. A threshold shift is the vacuum step of a blank, which is the same stack with a layer of HfO₂, less this stack's.", "check_against_measurements": "This method missed its check: for six elements, differences between mean shifts were 0.32 V off, where 0.25 was allowed and predicting no change gives 0.44. That supports a large change's direction, and not its size. The other quantities are unchecked. No measured shift was compared for Ba. No measured shift was compared for Ca.", "limits": "There is no silicon channel, gate metal or fixed charge, and the layer was put at the interface by hand. The potentials have no explicit long-range electrostatics. PET-MAD's energies favour large dipoles more than r²SCAN's do, so it probably exaggerates differences between layers. The slab's free faces can set its gap. The melt's height is fixed by an assumed volume for each oxide, which the added thickness mostly repeats.", "note": "This is one small glass. Its step scatters from glass to glass by 0.6 to 1.2 V, depending on the layer, so only the mean of many is a prediction. A state's shares are as the DFT code divides it among the atoms, and another division would give other shares.", "zero_of_the_shifts": "The blank only adds HfO₂ to HfO₂, which should shift nothing, yet its vacuum step lies 0.26 ± 0.05 V from that of the stack with no layer, for an unknown cause. So the zero of these shifts is unsure by about that much, and those from the blank were mostly more negative than the measured ones.", "threshold_shift_of_all_cells_V": {"mean": -1.093, "standard_error": 0.077, "cells": 128, "mean_from_the_stack_with_no_layer": -0.828}, "r2SCAN": {"vacuum_step_hafnia_less_silica_eV": -0.789, "slab_gap_eV": 3.264, "highest_filled_state_shares": {"O": 0.93, "Si": 0.07, "Hf": 0.0, "Ba": 0.0, "Ca": 0.0}, "lowest_empty_state_shares": {"O": 0.55, "Si": 0.07, "Hf": 0.05, "Ba": 0.13, "Ca": 0.19}, "threshold_shift_V": -0.736, "largest_force_left_eV_per_angstrom": 0.054, "dopants": {"Ba": {"effective_coordination_number": 4.95, "oxygen_bond_angstrom": 2.682, "share_of_its_oxygens_on_Si": 0.7, "share_of_its_oxygens_on_Hf": 0.35}, "Ca": {"effective_coordination_number": 4.87, "oxygen_bond_angstrom": 2.332, "share_of_its_oxygens_on_Si": 0.65, "share_of_its_oxygens_on_Hf": 0.39}}, "Si_O_Si_bridges": 42, "oxygens_on_one_Si": 12, "O_O_bonds": 0}, "structure_from_the_learned_potentials": {"cell_angstrom": [10.5, 10.5, 29.0], "elements": "O Si Si O O O Si O O O O Si O Si Si O Si Si O O O Si Si O O O O O O O O O Si O O O Si Si O O O Si O O O O Si O Si O Si O O O O Si O O Si Si O O Si Si O O Si O Si O O O Hf O O Hf O O Hf O O O Hf Hf Hf O O Hf O O Hf O O Hf O O O Hf O O O O O O Hf Hf O O O O O O O O O O O Hf Hf O O O O O O Hf Hf O O Hf O O Hf Hf Hf O O O O Hf O Hf Hf Hf O O Ba Ba Ca O Ba O O O Ca O Ba Ca Ca O", "tags": "1101111001111010111110111011011110010100000000110000011001111100100100001221221122211221221112221111111221112112122212211121221222112222211112211111111111111111", "positions_angstrom": [[1.539, 2.552, 9.615], [2.275, 8.524, 9.267], [0.545, 3.571, 8.824], [6.724, 6.73, 13.786], [10.365, 4.437, 10.018], [7.229, 2.57, 12.176], [4.151, 4.237, 12.392], [4.433, 6.752, 5.237], [5.133, 9.379, 5.733], [7.305, 7.236, 16.297], [4.909, 5.586, 9.481], [9.526, 5.565, 10.759], [6.165, 9.184, 14.723], [8.955, 9.348, 6.873], [5.314, 9.712, 13.403], [5.259, 4.156, 5.293], [10.186, 7.761, 14.604], [0.163, 8.241, 11.541], [0.478, 8.415, 13.158], [4.089, 1.596, 9.624], [2.092, 6.657, 18.075], [8.358, 6.497, 8.127], [3.216, 1.555, 13.369], [5.702, 4.72, 12.128], [3.45, 3.752, 10.998], [4.256, 7.725, 7.674], [8.752, 6.524, 9.687], [0.016, 6.614, 11.485], [6.817, 6.023, 8.051], [4.172, 2.911, 13.363], [10.245, 6.169, 14.667], [4.2, 0.335, 13.925], [3.842, 0.467, 8.357], [9.848, 2.943, 7.85], [9.446, 10.3, 8.087], [9.52, 9.11, 10.863], [4.066, 5.213, 5.671], [2.89, 2.309, 10.478], [5.896, 3.523, 7.703], [5.955, 1.586, 5.778], [10.474, 4.151, 5.56], [6.244, 3.152, 6.157], [1.408, 8.662, 7.91], [2.59, 8.597, 5.67], [10.284, 9.016, 5.948], [8.441, 7.936, 7.447], [7.089, 4.014, 11.596], [7.322, 9.534, 9.619], [6.064, 0.06, 6.391], [7.864, 3.404, 5.971], [1.165, 8.214, 6.377], [2.559, 4.74, 5.223], [1.379, 4.453, 7.726], [3.426, 9.642, 9.332], [2.677, 1.391, 11.821], [1.242, 4.994, 6.175], [0.971, 6.608, 6.206], [2.712, 6.916, 9.435], [7.184, 7.854, 14.796], [8.797, 10.158, 9.644], [8.779, 1.037, 10.445], [6.931, 3.982, 9.947], [9.262, 3.897, 6.635], [3.867, 6.323, 8.464], [2.846, 0.881, 7.27], [5.434, 0.229, 7.891], [4.122, 8.143, 6.076], [1.55, 8.616, 10.77], [6.134, 4.733, 8.764], [9.126, 5.378, 7.277], [7.634, 10.082, 6.234], [3.843, 5.244, 7.27], [3.878, 2.652, 18.433], [5.589, 7.874, 21.96], [5.587, 0.097, 21.767], [0.302, 2.599, 18.369], [9.088, 7.873, 21.959], [7.34, 5.387, 23.721], [0.389, 7.962, 17.906], [5.8, 3.705, 18.47], [9.091, 0.097, 21.767], [0.338, 2.947, 23.771], [9.088, 4.094, 23.348], [9.284, 5.346, 19.654], [7.332, 2.345, 17.968], [3.837, 5.388, 23.722], [9.086, 2.623, 21.959], [3.8, 7.885, 18.493], [3.837, 8.196, 23.773], [7.338, 2.946, 23.777], [9.069, 10.351, 19.58], [0.33, 1.22, 20.114], [8.955, 8.88, 18.032], [9.09, 9.344, 23.35], [0.339, 8.196, 23.773], [0.339, 0.138, 23.724], [0.419, 8.392, 15.903], [2.039, 5.229, 19.601], [2.116, 3.853, 18.098], [5.54, 1.171, 18.05], [7.343, 6.335, 19.886], [7.304, 9.201, 19.858], [0.426, 9.265, 19.497], [0.337, 5.388, 23.722], [2.089, 4.094, 23.348], [7.241, 7.814, 18.272], [5.295, 6.414, 18.024], [3.925, 2.744, 16.447], [7.338, 0.136, 23.724], [3.814, 9.264, 19.944], [7.412, 3.153, 16.176], [9.09, 5.347, 21.764], [3.842, 1.287, 20.081], [2.089, 0.096, 21.767], [5.589, 5.348, 21.765], [5.589, 2.623, 21.961], [7.321, 1.254, 20.061], [5.589, 4.094, 23.348], [7.338, 6.759, 22.248], [4.478, 8.523, 12.706], [9.528, 6.35, 17.913], [0.351, 4.037, 19.834], [2.089, 2.622, 21.959], [9.115, 1.208, 18.082], [3.838, 2.947, 23.774], [3.838, 1.507, 22.25], [5.427, 5.256, 19.65], [7.339, 8.196, 23.775], [2.087, 5.348, 21.765], [2.089, 9.344, 23.349], [8.588, 3.785, 18.659], [0.4, 6.578, 20.135], [0.337, 6.758, 22.247], [5.589, 9.344, 23.35], [0.337, 1.508, 22.248], [2.088, 7.874, 21.957], [3.838, 0.138, 23.725], [2.043, 1.342, 18.106], [3.778, 4.101, 19.924], [2.095, 10.448, 19.599], [5.548, 8.936, 18.059], [7.337, 1.508, 22.25], [3.838, 6.759, 22.247], [5.617, 10.411, 19.632], [8.387, 5.025, 11.782], [6.387, 10.285, 12.344], [6.516, 7.668, 11.25], [8.756, 0.786, 13.047], [2.71, 7.374, 12.622], [8.696, 8.465, 14.361], [1.924, 4.125, 15.47], [2.408, 9.225, 17.77], [2.025, 1.619, 14.413], [3.801, 6.591, 20.123], [3.043, 0.538, 16.192], [3.361, 5.38, 13.167], [5.563, 4.669, 15.641], [6.426, 1.038, 10.364], [9.012, 4.864, 16.207], [10.445, 3.241, 16.553]]}, "structure_after_r2SCAN": {"cell_angstrom": [10.5, 10.5, 29.0], "elements": "O Si Si O O O Si O O O O Si O Si Si O Si Si O O O Si Si O O O O O O O O O Si O O O Si Si O O O Si O O O O Si O Si O Si O O O O Si O O Si Si O O Si Si O O Si O Si O O O Hf O O Hf O O Hf O O O Hf Hf Hf O O Hf O O Hf O O Hf O O O Hf O O O O O O Hf Hf O O O O O O O O O O O Hf Hf O O O O O O Hf Hf O O Hf O O Hf Hf Hf O O O O Hf O Hf Hf Hf O O Ba Ba Ca O Ba O O O Ca O Ba Ca Ca O", "tags": "1101111001111010111110111011011110010100000000110000011001111100100100001221221122211221221112221111111221112112122212211121221222112222211112211111111111111111", "positions_angstrom": [[1.533, 2.547, 9.581], [2.307, 8.557, 9.232], [0.545, 3.571, 8.824], [6.818, 7.198, 13.555], [10.417, 4.497, 10.018], [7.14, 2.683, 12.16], [4.163, 4.47, 12.187], [4.433, 6.752, 5.237], [5.133, 9.379, 5.733], [7.31, 7.743, 16.092], [4.919, 5.6, 9.467], [9.564, 5.632, 10.757], [6.22, 9.628, 14.569], [8.955, 9.348, 6.873], [5.277, 10.035, 13.279], [5.259, 4.156, 5.293], [10.231, 8.267, 14.452], [0.121, 8.371, 11.422], [0.47, 8.772, 12.974], [4.096, 1.65, 9.542], [2.049, 7.515, 17.787], [8.358, 6.497, 8.127], [3.217, 1.845, 13.269], [5.741, 4.938, 12.027], [3.486, 3.872, 10.816], [4.256, 7.725, 7.674], [8.748, 6.539, 9.681], [0.015, 6.737, 11.468], [6.817, 6.023, 8.051], [4.146, 3.2, 13.2], [10.323, 6.685, 14.518], [4.24, 0.69, 13.855], [3.846, 0.469, 8.337], [9.848, 2.943, 7.85], [9.446, 10.3, 8.087], [9.439, 9.136, 10.719], [4.066, 5.213, 5.671], [2.926, 2.4, 10.389], [5.896, 3.523, 7.703], [5.955, 1.586, 5.778], [10.474, 4.151, 5.56], [6.244, 3.152, 6.157], [1.408, 8.662, 7.91], [2.59, 8.597, 5.67], [10.284, 9.016, 5.948], [8.441, 7.936, 7.447], [7.101, 4.129, 11.584], [7.27, 9.716, 9.528], [6.064, 0.06, 6.391], [7.864, 3.404, 5.971], [1.165, 8.214, 6.377], [2.559, 4.74, 5.223], [1.379, 4.453, 7.726], [3.479, 9.647, 9.331], [2.698, 1.537, 11.75], [1.242, 4.994, 6.175], [0.971, 6.608, 6.206], [2.736, 6.95, 9.443], [7.239, 8.324, 14.586], [8.769, 10.252, 9.609], [8.811, 1.136, 10.4], [6.968, 4.012, 9.931], [9.262, 3.897, 6.635], [3.867, 6.323, 8.464], [2.837, 0.805, 7.242], [5.434, 0.229, 7.891], [4.122, 8.143, 6.076], [1.516, 8.722, 10.668], [6.134, 4.733, 8.764], [9.126, 5.378, 7.277], [7.634, 10.082, 6.234], [3.843, 5.244, 7.27], [3.756, 3.553, 18.158], [5.49, 8.811, 21.636], [5.489, 1.034, 21.443], [0.218, 3.443, 18.093], [8.99, 8.81, 21.635], [7.242, 6.324, 23.398], [0.313, 8.743, 17.72], [5.713, 4.552, 18.217], [8.992, 1.034, 21.444], [0.239, 3.884, 23.448], [8.99, 5.031, 23.025], [9.189, 6.193, 19.338], [7.216, 3.174, 17.69], [3.739, 6.325, 23.398], [8.988, 3.56, 21.635], [3.716, 8.756, 18.21], [3.739, 9.133, 23.45], [7.239, 3.883, 23.453], [8.974, 11.2, 19.272], [0.229, 2.11, 19.791], [8.861, 9.676, 17.734], [8.991, 10.28, 23.026], [0.24, 9.133, 23.449], [0.24, 1.075, 23.4], [0.424, 9.019, 15.68], [1.94, 6.107, 19.289], [1.995, 4.713, 17.791], [5.39, 1.999, 17.712], [7.248, 7.222, 19.544], [7.195, 10.074, 19.543], [0.322, 10.156, 19.22], [0.239, 6.325, 23.398], [1.99, 5.03, 23.024], [7.128, 8.668, 17.973], [5.17, 7.271, 17.708], [3.858, 3.592, 16.173], [7.24, 1.073, 23.4], [3.741, 10.155, 19.656], [7.274, 3.933, 15.898], [8.991, 6.284, 21.44], [3.751, 2.192, 19.775], [1.99, 1.033, 21.443], [5.49, 6.285, 21.442], [5.49, 3.56, 21.637], [7.193, 2.149, 19.736], [5.49, 5.031, 23.025], [7.239, 7.696, 21.924], [4.403, 8.799, 12.74], [9.524, 7.127, 17.604], [0.256, 4.924, 19.543], [1.99, 3.559, 21.635], [8.989, 2.026, 17.782], [3.74, 3.884, 23.451], [3.739, 2.444, 21.926], [5.329, 6.139, 19.342], [7.24, 9.132, 23.452], [1.989, 6.284, 21.442], [1.99, 10.28, 23.026], [8.5, 4.632, 18.331], [0.296, 7.502, 19.785], [0.239, 7.695, 21.924], [5.491, 10.281, 23.026], [0.238, 2.445, 21.925], [1.989, 8.811, 21.633], [3.74, 1.074, 23.401], [1.984, 2.206, 17.812], [3.672, 5.009, 19.617], [2.002, 11.326, 19.304], [5.455, 9.808, 17.714], [7.239, 2.445, 21.926], [3.739, 7.696, 21.924], [5.515, 11.289, 19.332], [8.458, 5.043, 11.789], [6.293, 10.496, 12.127], [6.356, 7.91, 11.074], [8.728, 0.987, 13.019], [2.636, 7.696, 12.605], [8.734, 8.941, 14.18], [1.782, 4.584, 15.058], [2.327, 10.089, 17.517], [2.05, 1.985, 14.322], [3.72, 7.488, 19.823], [3.312, 1.26, 16.119], [3.37, 5.68, 12.853], [5.449, 5.462, 15.371], [6.46, 1.259, 10.257], [8.9, 5.584, 15.994], [10.324, 3.94, 16.258]]}, "run_times": ["melt and quench of 2 cells with the learned potential PET-MAD, 64 runs (160 atoms): 1,966 to 6,242 s each on 4 vCPUs (AMD EPYC, Intel Xeon).", "r²SCAN relaxation, 128 runs (160 atoms): 118 to 1,112 s each on 16 vCPUs (AMD EPYC, Intel Xeon).", "HSE06 single point, 4 runs (160 atoms): 519 to 1,405 s each on 16 vCPUs (AMD EPYC, Intel Xeon)."]}